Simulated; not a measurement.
{"formula": "MnRh4CuIn2", "space_group": "P4/mmm", "property": "relaxed structure and formation energy", "method": {"name": "r²SCAN", "program": "dft", "known_error": "On magnetic metals in our tests, it missed measured formation enthalpies by 0.08 eV per atom and volumes by 2% on average. Its competing phases and elements may have used any of our builds. Put on one zero, their energies agreed within 0.13 meV per atom in nine of ten, but about one magnetic run in fifty ended in another state."}, "notes": ["A learned potential took the relaxation's first steps, and DFT finished it. No distortion of lower symmetry was looked for, except any that an order of spins or orbitals brings, so the crystal may be unstable against one.", "The hull is built from a list of measured and predicted phases of these elements, in the same method. Most of those were relaxed by a learned potential and then loosely by DFT, which in a few left the potential's cell as it was.", "In our tests the cohesive energies of 22 transition metals missed by 0.4 eV per atom on average, and a compound carries its elements' errors in proportion.", "The states at the Fermi level are averaged over about 0.1 eV.", "A label such as In1 counts that element's sites, in the structure's order.", "Our list of phases has no other structure of this formula, so none was compared.", "A non-collinear magnetic order, of which none was calculated, may be lower.", "r²SCAN can give a metal moments that are too large, or that the real one lacks, and can choose the wrong order."], "structure": {"cell": {"a": 4.385, "c": 6.21}, "sites": [["Mn", "1a", 0, 0, 0], ["Rh", "4i", 0, 0.5, 0.2518], ["Cu", "1d", 0.5, 0.5, 0.5], ["In", "1b", 0, 0, 0.5], ["In", "1c", 0.5, 0.5, 0]], "relaxed_in": "r²SCAN", "before_relaxation": {"source": "a calculated one from the Open Quantum Materials Database", "space_group": "P4/mmm", "cell": {"a": 4.423, "c": 6.261}, "sites": [["Mn", "1a", 0, 0, 0], ["Rh", "4i", 0, 0.5, 0.2503], ["Cu", "1d", 0.5, 0.5, 0.5], ["In", "1b", 0, 0, 0.5], ["In", "1c", 0.5, 0.5, 0]]}}, "values": {"formation_energy_eV_per_atom": -0.376, "energy_above_hull_meV_per_atom": 30, "cohesive_energy_eV_per_atom": 4.59, "band_gap_eV": 0.0, "states_at_fermi_level_per_eV_per_atom": 0.57, "unenhanced_sommerfeld_coefficient_mJ_per_K2_per_mol_of_atoms": 1.33, "density_g_per_cm3": 10.56, "volume_Å3_per_atom": 14.93, "magnetic_order": "antiferromagnetic", "kind_of_order_is_decided_in_this_method": true, "net_moment_μB_per_formula_unit": 0.0, "dimensions_of_bonding": 3, "is_polar": false, "nearest_neighbours_Å": {"Rh–Cu": 2.68, "Rh–In": 2.68, "Mn–Rh": 2.69}, "neighbours": {"Mn": "8 Rh at 2.69 Å and 6 In at 3.10 Å", "Rh": "2 Cu at 2.68 Å, 4 In (2 at 2.68 and 2 at 2.69 Å), 2 Mn at 2.69 Å and 6 Rh (1 at 3.08, 4 at 3.10 and 1 at 3.13 Å)", "Cu": "8 Rh at 2.68 Å and 6 In at 3.10 Å", "In1": "8 Rh at 2.68 Å, 4 Cu at 3.10 Å and 2 Mn at 3.10 Å", "In2": "8 Rh at 2.69 Å, 4 Mn at 3.10 Å and 2 Cu at 3.10 Å"}, "lowest_mixture_of_other_formulas": [{"formula": "MnRh3In2", "space_group": "P-3m1", "share_of_atoms": 0.75, "formation_energy_eV_per_atom": -0.541, "structure_is_by_analogy": true}, {"formula": "Cu", "share_of_atoms": 0.125}, {"formula": "Rh", "share_of_atoms": 0.125}], "energy_above_that_mixture_meV_per_atom": 30}, "notes_on_the_results": {"notes": ["The formation energy is relative to antiferromagnetic δ-Mn (lower in r²SCAN than its usual form), fcc Rh, fcc Cu and tetragonal In."]}, "run_times": {"relaxation_and_ground_state": ["The learned potential PET-OMat, first guess at the structure, which DFT may not use (8 atoms): 12 s on 4 vCPUs (AMD EPYC).", "r²SCAN single point, 9 runs (spin-polarised): from 6 s (8 atoms, 72 k-points) to 27 s (16 atoms, 200 k-points, light settings) on 4 vCPUs (AMD EPYC), summing to 2.7 min.", "r²SCAN single point, 4 runs (16 atoms, spin-polarised): from 18 s (250 k-points, light settings) to 28 s (384 k-points) on 16 vCPUs (AMD EPYC), summing to 87 s.", "r²SCAN relaxation, 2 runs (spin-polarised): 12 s (8 atoms, 288 k-points, 4 steps) and 24 s (16 atoms, 144 k-points, 5 steps) on 16 vCPUs (AMD EPYC).", "r²SCAN single point with band energies (16 atoms, 384 k-points, bands at 164 k-points, spin-polarised): 55 s on 16 vCPUs (AMD EPYC).", "Together these used 59 vCPU-minutes."]}}